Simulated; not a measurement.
{"formula": "LaMg2Ag2", "space_group": "I4/mmm", "property": "optical response and colour of a metal", "method": {"name": "r²SCAN", "program": "dft", "known_error": "In our tests on 21 metals, its reflectance near 633 nm missed the measured one by 4 percentage points in the median, but by 19 to 28 in copper, TiN and AuAl₂, and in an earlier test by 38 in VN."}, "notes": ["The spectrum is that of independent particles, without local fields or spin–orbit coupling. The free electrons' damping isn't calculated, but taken as 0.1 eV. The transitions between bands are smeared by 0.1 eV, and their lifetimes, which would smooth peaks and dips, are left out.", "A reflectance is a flat surface's at normal incidence, and the colour is that of its mirror reflection in daylight. They and ε are means over polarisations. The film is free-standing and has that mean ε, and the sunlight is AM1.5G. The sphere is far smaller than the wavelength, and a value for a range is a mean over photon energy.", "r²SCAN puts the filled d bands of Ag too high, so any transitions from them begin too low, in a true metal by some tenths of an eV. r²SCAN misplaces the f levels of La, so the transitions from or to them are unreliable.", "The lowest plasmon is taken as the first energy at which ε₁ rises through zero with an ε₂ under 2, or under 5 if that zero is sharp. The strongest peak of energy loss can lie far higher. Over 8 eV ε₁ often grazes zero, so the plasmon can be many eV wide, and another zero could have counted. Its energy hasn't been tested against measurement."], "values": {"unscreened_plasma_energy_of_free_electrons_eV": 5.26, "least_unscreened_plasma_energy_over_polarisations_eV": 5.01, "polarisation_of_plasmon_and_onset": "none, as they are those of the mean ε", "lowest_plasmon_eV": 10.32, "interband_onset_eV": null, "reflectance_percent": {"450 nm": 58, "550 nm": 63, "633 nm": 68, "650 nm": 69}, "permittivity_at_633_nm": {"ε1": -11, "ε2": 12}, "interband_ε2": {"0.5 eV": 76, "0.75 eV": 43, "1 eV": 29, "1.25 eV": 16, "1.5 eV": 15, "2 eV": 11, "3 eV": 6.0, "5 eV": 3.6}, "plasmonic_quality_−ε1/ε2_at_633_nm": 0.93, "colour_CIELAB": {"L*": 84, "a*": 4, "b*": 5, "C*": 6}, "sunlight_absorbed_by_an_opaque_piece_percent": 29, "daylight_through_a_10_nm_film_percent": 38, "width_of_hyperbolic_range_eV": 0.0, "absorption_of_a_small_sphere_in_water_um2_per_um3": {"400 to 700 nm": 27, "700 to 1350 nm": 4.8}, "mean_interband_ε2_from_800_to_2500_nm": 32}, "structure": {"cell": {"a": 4.317, "c": 12.821}, "sites": [["La", "2a", 0, 0, 0], ["Mg", "4d", 0, 0.5, 0.25], ["Ag", "4e", 0, 0, 0.3916]], "relaxed_in": "r²SCAN", "starting_structure": "a calculated one from the Open Quantum Materials Database"}, "ground_state": {"method": "r²SCAN", "program": "dft", "energy_above_hull_meV_per_atom": 19, "magnetic_order": "none"}, "notes_on_the_results": {"notes": ["The free electrons' plasma energy is 5.26 eV (5.4 across c and 5.0 along c). With the transitions between bands, the lowest plasmon lies at 10.32 eV, where the mean ε₁ rises through zero and ε₂, with the free electrons' part, is 0.65.", "The mean ε₂ of the transitions between bands is already over 1 at 0.3 eV, the lowest energy that is looked at, so no onset is given. A clear window, in which it stays under 1 just above the plasmon, is looked for only where the plasmon lies under 5 eV.", "At 633 nm, depending on the polarisation, it reflects 67% across c and 72% along c, a contrast of 5 points.", "The absorption of a small sphere of it in water has no strong, clear peak between 0.5 and 5 eV, but rises to 112 μm² per μm³ by 5 eV. The sphere's plasmon needs ε₁ near −3.5 and a small ε₂."]}, "run_times": {"this_property": ["r²SCAN single point with independent-particle optics (5 atoms, 512 k-points, 83 bands, k·p interpolation between the k-points): 65 s on 4 vCPUs (AMD EPYC)."]}}